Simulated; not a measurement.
{"formula": "Au9Sn", "space_group": "C2/m", "property": "Mössbauer parameters", "of": {"nucleus": "197Au"}, "method": {"name": "r²SCAN", "program": "dft", "known_error": "Those of linear gold(I) were 11 to 38% too small, and those of square-planar gold(III) up to 1.9 mm/s off, most of all where the measured one is near zero."}, "notes": ["Spin–orbit coupling is left out, which can move the gradients at and beside Au and Sn. In our tests it moved some heavy elements' by next to nothing, and Bi's in Bi₂Se₃ by over half."], "caution": "Some of these results are doubtful; see the notes after them.", "values": {"sites": {"Au1": {"isomer_shift_mm_per_s": null, "quadrupole_splitting_mm_per_s": 0.13}, "Au2": {"isomer_shift_mm_per_s": null, "quadrupole_splitting_mm_per_s": -0.56, "Vzz_1e21_V_per_m2": -5.26, "asymmetry": 0.01, "Vzz_axis": "at 51° to its shortest bond (to Au)"}, "Au3": {"isomer_shift_mm_per_s": null, "quadrupole_splitting_mm_per_s": 0.56, "Vzz_1e21_V_per_m2": 4.86, "asymmetry": 0.75, "Vzz_axis": "at 61° to its shortest bond (to Au)"}, "Au4": {"isomer_shift_mm_per_s": null, "quadrupole_splitting_mm_per_s": 0.17}, "Au5": {"isomer_shift_mm_per_s": null, "quadrupole_splitting_mm_per_s": 0.47, "Vzz_1e21_V_per_m2": 4.36, "asymmetry": 0.2, "Vzz_axis": "along its bonds to Au and Sn"}}}, "structure": {"cell": {"a": 9.387, "b": 4.182, "c": 9.223, "beta": 88.4}, "sites": [["Au", "2a", 0, 0, 0], ["Au", "4i", 0.1004, 0, 0.2936], ["Au", "4i", 0.2015, 0, 0.6034], ["Au", "4i", 0.2983, 0, 0.9021], ["Au", "4i", 0.4, 0, 0.1958], ["Sn", "2d", 0, 0.5, 0.5]], "relaxed_in": "r²SCAN", "starting_structure": "a calculated one, made by putting other elements into a structure from the Materials Project or the Crystallography Open Database and relaxing it with the learned potential PET-OMat"}, "ground_state": {"method": "r²SCAN", "program": "dft", "energy_above_hull_meV_per_atom": 32, "magnetic_order": "none"}, "notes_on_the_results": {"notes": ["The parameters are for atoms at rest. Velocities are for the γ ray of 77.3 keV. The splitting has the sign of eQVzz, for the ground level's tabulated quadrupole moment Q of +547 mb (Stone, IAEA, INDC(NDS)-0833, 2021). A site's number counts its element's sites in the structure's order.", "At Au1 the isomer shift comes out as −1.10 mm/s.", "At Au1, a coarser mesh of k-points changes the quadrupole splitting by 0.04 mm/s.", "So its gradient, in 10²¹ V/m², isn't given as a value: Vzz = +1.23 at 64° to its shortest bond (to Au) and η = 0.08.", "At Au2 the isomer shift comes out as −0.46 mm/s.", "At Au2, a coarser mesh of k-points changes the quadrupole splitting by 0.04 mm/s.", "At Au3 the isomer shift comes out as 0.00 mm/s.", "At Au3, a coarser mesh of k-points changes the quadrupole splitting by 0.03 mm/s.", "At Au4 the isomer shift comes out as −0.97 mm/s.", "At Au4, a coarser mesh of k-points changes the quadrupole splitting by 0.05 mm/s.", "So its gradient, in 10²¹ V/m², isn't given as a value: Vzz = +1.55 at 47° to its shortest bond (to Au) and η = 0.19.", "At Au5 the isomer shift comes out as −0.80 mm/s.", "At Au5, a coarser mesh of k-points changes the quadrupole splitting by 0.03 mm/s.", "By Löwdin's projections in the DFT code, Au2's d orbitals hold 9.75 electrons, and dxy + dx²−y² − (dxz + dyz)/2 − dz² is −0.02, with z along the axis of Vzz; Au3's d orbitals hold 9.74 electrons, and dxy + dx²−y² − (dxz + dyz)/2 − dz² is +0.02, with z along the axis of Vzz; Au5's d orbitals hold 9.76 electrons, and dxy + dx²−y² − (dxz + dyz)/2 − dz² is +0.02, with z along the axis of Vzz. These counts move charge from anions to cations, so they compare only between sites with like neighbours, and to about 0.03 electron. A positive imbalance makes Vzz more positive, but uneven p orbitals, which aren't counted, often outweigh it.", "The isomer shift is against a source in Pt, from the density at the nucleus by a straight line that is fitted to the measured shifts of 12 sites. It misses those by nearly a fifth of their range, so the shift isn't given as a value."]}, "run_times": {"this_property": ["r²SCAN single point with electric field gradients (10 atoms, 2,430 k-points): 74 s on 16 vCPUs (Intel Xeon).", "r²SCAN single point with electric field gradients on a coarser k-mesh as a check (10 atoms, 1,080 k-points): 26 s on 16 vCPUs (Intel Xeon).", "r²SCAN single point (10 atoms, 576 k-points): 18 s on 16 vCPUs (AMD EPYC).", "Together these used 31 vCPU-minutes."]}}